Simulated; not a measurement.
{"fragment": "Cl", "formula": "Cl", "covered_by": "N*, 6 in the cell, or 3.9 a nm²", "face": "NbSi₂(10-12)", "about": "Part of a network of reactions for the thermal atomic layer deposition of NbSi2 on itself. The slab was cut from the crystal at rev-vdW-DF2's lattice (a = 4.810, c = 6.607 Å), and is 7.6 Å thick, with its lowest 52% of atoms held and Si outermost. In rev-vdW-DF2 it had the lowest surface energy, by only 1 to 3%, of 24 endings of 6 low-index faces that aren't polar, each in its smallest cell, at chemical potentials midway between those of the film's equilibria with its two neighbouring solids. In rev-vdW-DF2's tests of this slab with Cl, CO and an adatom, a finer k-mesh than the energies' moved an energy of adsorption by up to 0.006 eV (0.5%), a wider cell (where the site was the same) by 0.01 eV (1.0%), and more held layers by 0.03 eV (2.5%), where the percentages are of those energies' mean size.", "method": "Plane-wave PAW DFT in our DFT code. rev-vdW-DF2 made the structures and vibrations, from starts that learned potentials proposed, and r²SCAN+rVV10, optB88-vdW and RPBE are single points on those structures. optB88-vdW is close kin to rev-vdW-DF2, so their agreement shows little. RPBE has no dispersion, so it binds large fragments too weakly, to the slab and to each other. A star marks what is adsorbed. Energies are electronic, with no zero-point energy unless they say so. PET-MAD ran with D3 dispersion. The slab is Nb27Si60, with its lowest 45 atoms held, in a cell of 1.53 nm² by 22.5 Å, with a dipole correction. Its k-mesh is 2×2 shifted for structures and 3×3 shifted for energies, which are extrapolated from a Gaussian smearing of 0.2 eV. Each energy had a search for lower electronic states. rev-vdW-DF2's also tested for a magnet, and the other methods have spin only where it found one. In a bond or a structure the slab's atoms are marked (s) and the layer's (l), and z is from the slab's highest atom under the layer alone. Atoms count as bonded within 1.22 times the sum of their covalent radii plus 0.1 Å, and hollows of different stacking aren't told apart. Wavenumbers are with the slab held still, so by the reduced mass the stretch of a bond to one of its atoms is too low, by up to about half where that atom is much the lighter. The layer is held still too, so the stretch of a heavy atom's bond to one of its light atoms can be several times too low. The layer's copies are spectators, and whatever the equation names is added to them. Every structure has that same count, which stay whole on the slab but are arranged anew, and its energy is taken against the layer alone, as its own search arranged it, which needn't be the lowest way. What is added can squeeze the spectators into the rest of a small cell, which can cost more than on a wide face at this coverage. Only a metal atom that is added, bare or in a complex, may bond to spectators, and not if one of its ligands is their like. Any other bond to one counts as another species, and so as another step. Whether such a layer would form, or last at a process's temperature, isn't tested here.", "the_layer_alone_in_rev-vdW-DF2": {"copies_by_their_bonds": {"N to 2 Nb and 1 Si": 3, "N to 1 Nb and 2 Si": 2, "N to 1 Nb and 3 Si": 1}, "it_rebuilds_the_face": "It moves atoms of the slab by up to about 1.1 Å."}, "known_errors": ["Against 9 binding energies of H, O and small molecules on Ru, Rh and Ir, derived from measurements, the mean absolute error was 0.33 eV (29% of the mean size) in rev-vdW-DF2, 0.49 (43%) in r²SCAN+rVV10, 0.33 (29%) in optB88-vdW and 0.29 (25%) in RPBE. In rev-vdW-DF2, all of them were too strong. RPBE's error is mostly that of NH₃ and two alkanes, which it binds too weakly or not at all. In rev-vdW-DF2, 7 differences between them of over 0.2 eV (0.61 on average) were 25% off, and 100% had the right sign. So rev-vdW-DF2 missed our pass mark (0.2 eV and 25%, with differences under 50% off and 85% right in sign). Trends between faces are barely tested. No measured case had a halogen, a precursor or a large ligand, or was on Mo or a compound.", "That check is of clean faces. Among spectators only two values were checked, water's binding among O on Ru and CO's barrier to burning among O on Rh (with 0.44 of a layer, against the measured 0.5), and the mean absolute error was 0.18 eV (20% of the mean size) in rev-vdW-DF2, 0.33 (37%) in r²SCAN+rVV10, 0.18 (21%) in optB88-vdW and 0.27 (30%) in RPBE. These are too few for a pass.", "A lower arrangement may exist. A fragment that is no step's reactant has seldom had such a start.", "Of 161 random states and tops on covered faces, a search twice as long from another seed found one lower by over 0.1 eV for 29 (18%), by 1.12 eV at most, and only a higher one for 25. It found one for 1 of the 2 that had none.", "In 14 random cases with no spin in the narrower cells, VASP's r²SCAN+rVV10 gave the saddles' heights over their two ends within 0.008 eV of this program's on average (1.0% of their mean size), and 0.04 eV at worst."], "search": "The learned potential PET-MAD relaxed 118 starts, and then 64 changes to the lowest. Another learned potential relaxed the lowest again. DFT relaxed 3 of the proposed structures.", "reaction": "Cl(g) → Cl*", "its_energy_eV": {"covered": {"rev-vdW-DF2": -3.76, "r²SCAN+rVV10": -3.84, "optB88-vdW": -3.72, "RPBE": -3.26, "range": "0.58 eV, 16% of their mean size (0.12 eV without RPBE)", "signs": "agree"}, "clean": {"rev-vdW-DF2": -3.73, "r²SCAN+rVV10": -3.81, "optB88-vdW": -3.67, "RPBE": -3.22}}, "rise_from_the_clean_face_eV": {"rev-vdW-DF2": -0.03, "r²SCAN+rVV10": -0.03, "optB88-vdW": -0.04, "RPBE": -0.03, "range": "0.01 eV, of values near zero (0.01 eV without RPBE)", "signs": "too near zero to tell"}, "in_rev-vdW-DF2": {"bonded": "Cl to 1 Nb and 1 Si", "bonded_on_the_clean_face": "Cl to 1 Nb and 1 Si", "bonds_to_the_slab_Å": {"Cl1–Si(s)": [2.19], "Cl1–Nb(s)": [2.65]}, "bader_charge_e": -0.71, "work_function_eV": {"the_layer_alone": 4.76, "with_it": 4.73}, "wavenumbers_cm-1": "91 151 266", "to_the_nearest_spectators_Å": ["Cl1–N(l) 3.96", "Cl1–N(l) 5.14", "Cl1–N(l) 5.89"], "structure_Å": "Cl1 0.00 0.00 1.10; Nb(s) 1.36 0.16 -1.17; Si(s) -1.07 -1.06 -0.49; N(l) -1.84 3.06 -0.61; N(l) 3.48 -3.52 -0.28; N(l) -4.44 3.61 -0.30"}, "notes_on_the_results": {"doubts": ["Cl*, with the layer, moves an atom of the slab by about 1.0 Å, so it doesn't simply lie on the face as that was cut."]}, "run_times": ["a search for a fragment's layers with the learned potential PET-MAD (111 atoms): 4,624 s on 16 vCPUs (AMD EPYC).", "anneals by molecular dynamics, and relaxations with a learned potential, and not DFT (93 atoms): 80 s on one shared H100.", "relaxations with a learned potential, and not DFT, 2 runs (93 to 94 atoms): 1 to 2 s each on one shared H100.", "rev-vdW-DF2 relaxation of a slab in our DFT code, 8 runs (93 to 94 atoms): 71 to 390 s each on 16 vCPUs (AMD EPYC, Intel Xeon).", "rev-vdW-DF2 single point on a slab in our DFT code, with a search for lower electronic states, 5 runs (93 to 94 atoms): 24 to 382 s each on 16 vCPUs (AMD EPYC, Intel Xeon).", "a search for a fragment's poses with the learned potential PET-MAD (88 atoms): 86 s on 16 vCPUs (AMD EPYC).", "a search for a fragment's poses among spectators with the learned potential PET-MAD (94 atoms): 376 s on 16 vCPUs (AMD EPYC).", "r²SCAN+rVV10 single point on a slab in our DFT code, with a search for lower electronic states, 3 runs (93 to 94 atoms): 106 to 172 s each on 16 vCPUs (AMD EPYC).", "optB88-vdW single point on a slab in our DFT code, with a search for lower electronic states, 3 runs (93 to 94 atoms): 56 to 89 s each on 16 vCPUs (AMD EPYC, Intel Xeon).", "RPBE single point on a slab in our DFT code, with a search for lower electronic states, 3 runs (93 to 94 atoms): 35 to 50 s each on 16 vCPUs (AMD EPYC, Intel Xeon).", "rev-vdW-DF2 force constants of an adsorbate by finite differences in our DFT code (94 atoms): 183 s on 16 vCPUs (Intel Xeon)."]}